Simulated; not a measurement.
{"series": "Displacing an atom A, bonded to 4 X, in crystals AX of the wurtzite structure, with the kick's direction fixed (random direction 5, along [−0.52 1 −0.48 0.13], 41° from pointing at a bonded neighbour)", "what_changes": "the crystal", "about": "These values are gathered from the members' own records, and the series may have further members that aren't given here. A pair of members is compared in the methods that have both. The methods disagree on it if two put it in opposite orders, each by more than any stated margin, and it's otherwise too close to tell if one is within that margin. Signs are counted likewise. A percentage is null where the mean size is within the margin. Agreement between methods doesn't show that they're right.", "quantities": [{"quantity": "the threshold displacement energy for any lasting damage, in eV", "methods_and_checks": ["Molecular dynamics in r²SCAN, in VASP, from rest, in cells of about 140 to 200 atoms. The damage may be among any of the crystal's elements, and not only the struck one. In tetrahedral semiconductors this method passed its check against measurements. It sets r²SCAN's least threshold for a vacancy and an interstitial, over 10 to 16 directions, against one study's least threshold for each atom, as measured by irradiation with electrons: Si in Si, 10.4 against 12.9 eV (−19%, Loferski and Rappaport, Phys. Rev. 111, 432 (1958)); Ge in Ge, 9.52 against 14.5 eV (−34%, Loferski and Rappaport, Phys. Rev. 111, 432 (1958)); C in diamond, 31.1 against 35 eV (−11%, Phys. Rev. B 14, 3690 (1976)); C in SiC (3C), 18 against 21 eV (−14%, Limoge, C. R. Physique 9, 370 (2008)); As in GaAs, 10.4 against 10 eV (+4%, Barry et al., IEEE Trans. Nucl. Sci. 37, 1726 (1990)); P in InP, 10.4 against 8 eV (+30%, Massarani and Bourgoin, Phys. Rev. B 34, 2470 (1986)); Ga in GaN, 23.7 against 19 eV (+25%, IEEE Trans. Nucl. Sci. (2002)). The median error is 19%, against a pass mark of 25%. Of the 13 pairs whose measured values differ by a factor of 1.5 or more, 11 are in the right order, against a mark of 80%, and the error in their log ratios is 32% of those ratios' size, against a mark of 50%. Our rule for an empty site was changed after InP's first results had been seen. That is 7 of the 14 atoms that were planned, and the rest were left out for their cost and their little use in chips. Indium in InP wasn't among them, as its two measurements disagree (3 to 4 eV, and 6.7), but our 10.4 eV is at least 55% over both, and with 6.7 the pairs' order would just miss its mark. Our damage may be among any element and has to last only a picosecond or less, whereas a measurement is put down to one element, and sees only defects that last far longer."], "members": [{"member": "Al in AlN", "r²SCAN": 59.0}, {"member": "Ga in GaN", "r²SCAN": 44.8}]}, {"quantity": "the threshold displacement energy for a vacancy and an interstitial, in eV", "methods_and_checks": ["Molecular dynamics in r²SCAN, in VASP, from rest, in cells of about 140 to 200 atoms. The damage may be among any of the crystal's elements, and not only the struck one. In tetrahedral semiconductors this method passed its check against measurements. It sets r²SCAN's least threshold for a vacancy and an interstitial, over 10 to 16 directions, against one study's least threshold for each atom, as measured by irradiation with electrons: Si in Si, 10.4 against 12.9 eV (−19%, Loferski and Rappaport, Phys. Rev. 111, 432 (1958)); Ge in Ge, 9.52 against 14.5 eV (−34%, Loferski and Rappaport, Phys. Rev. 111, 432 (1958)); C in diamond, 31.1 against 35 eV (−11%, Phys. Rev. B 14, 3690 (1976)); C in SiC (3C), 18 against 21 eV (−14%, Limoge, C. R. Physique 9, 370 (2008)); As in GaAs, 10.4 against 10 eV (+4%, Barry et al., IEEE Trans. Nucl. Sci. 37, 1726 (1990)); P in InP, 10.4 against 8 eV (+30%, Massarani and Bourgoin, Phys. Rev. B 34, 2470 (1986)); Ga in GaN, 23.7 against 19 eV (+25%, IEEE Trans. Nucl. Sci. (2002)). The median error is 19%, against a pass mark of 25%. Of the 13 pairs whose measured values differ by a factor of 1.5 or more, 11 are in the right order, against a mark of 80%, and the error in their log ratios is 32% of those ratios' size, against a mark of 50%. Our rule for an empty site was changed after InP's first results had been seen. That is 7 of the 14 atoms that were planned, and the rest were left out for their cost and their little use in chips. Indium in InP wasn't among them, as its two measurements disagree (3 to 4 eV, and 6.7), but our 10.4 eV is at least 55% over both, and with 6.7 the pairs' order would just miss its mark. Our damage may be among any element and has to last only a picosecond or less, whereas a measurement is put down to one element, and sees only defects that last far longer."], "members": [{"member": "Al in AlN", "r²SCAN": 59.0}, {"member": "Ga in GaN", "r²SCAN": 44.8}]}, {"quantity": "the energy stored in the relaxed damage that the weakest damaging kick leaves, in eV", "methods_and_checks": ["Single points in VASP, without spin, on the damage that r²SCAN's molecular dynamics left, relaxed in r²SCAN. The members' damage may be of different kinds. These energies haven't been checked against measurements."], "members": [{"member": "Al in AlN", "r²SCAN": 11.65, "PBEsol": 11.12, "RPBE": 11.39, "HSE06": 11.56}, {"member": "Ga in GaN", "r²SCAN": 15.82, "PBEsol": 14.64, "RPBE": 15.17, "HSE06": 15.81}], "agreement": {"margin": 0.2, "all methods": {"on_each_member's_sign": {"agree": 2, "disagree": 0}, "on_each_pair's_order": {"agree": 1, "disagree": 0}}, "PBEsol against r²SCAN": {"on_each_member's_sign": {"agree": 2, "disagree": 0}, "on_each_pair's_order": {"agree": 1, "disagree": 0}, "mean_difference": -0.855, "mean_absolute_difference_as_percent_of_the_mean_size": 6.2, "mean_absolute_difference_in_changes_between_members_as_percent_of_their_mean_size": 15.6}, "RPBE against r²SCAN": {"on_each_member's_sign": {"agree": 2, "disagree": 0}, "on_each_pair's_order": {"agree": 1, "disagree": 0}, "mean_difference": -0.455, "mean_absolute_difference_as_percent_of_the_mean_size": 3.3, "mean_absolute_difference_in_changes_between_members_as_percent_of_their_mean_size": 9.4}, "HSE06 against r²SCAN": {"on_each_member's_sign": {"agree": 2, "disagree": 0}, "on_each_pair's_order": {"agree": 1, "disagree": 0}, "mean_difference": -0.05, "mean_absolute_difference_as_percent_of_the_mean_size": 0.4, "mean_absolute_difference_in_changes_between_members_as_percent_of_their_mean_size": 1.9}}}]}